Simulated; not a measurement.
{"formula": "K3LaY2Te6", "space_group": "C2/m", "property": "spin–orbit splittings at the band edges", "method": {"name": "r²SCAN with spin–orbit coupling", "program": "dft", "known_error": "In our tests on 11 semiconductors with no atom heavier than tellurium, r²SCAN's split-off energies were typically 5% under the measured ones (in Carrier and Wei, arXiv:cond-mat/0403409), while its gaps are usually too narrow, and its spin splittings have had only one test against measurement (Sakano et al., arXiv:1205.3005)."}, "notes": ["The bands, and so the gap, were made self-consistent with spin–orbit coupling, with no atom moved.", "The crystal has an inversion, which with time reversal keeps every level twofold, so no band's spins are split.", "Coordinates of k are in the reciprocal axes of the conventional cell.", "The remaining notes are on the crystal's structure and ground state.", "The gap in r²SCAN+rVV10 is typically 20 to 30% too narrow, by our tests.", "With spin–orbit coupling a gap in r²SCAN+rVV10 is usually too narrow, so it needn't be nearer the real one than the gap without."], "caution": "Some of these results are doubtful; see the notes after them.", "values": {"r²SCAN_gap_without_the_coupling_eV": 1.75, "r²SCAN_gap_with_the_coupling_eV": 1.48, "valence_top_at": "Γ", "conduction_bottom_at": "zone-boundary point k = (0, 1, 0)", "valence_spin_splitting_meV": 0, "valence_spin_splitting_coefficient_α_eV_Å": 0, "conduction_spin_splitting_meV": 0, "conduction_spin_splitting_coefficient_α_eV_Å": 0}, "structure": {"cell": {"a": 7.86, "b": 13.617, "c": 8.511, "beta": 107.97}, "sites": [["K", "2a", 0, 0, 0], ["K", "4g", 0, 0.3368, 0], ["La", "2d", 0, 0.5, 0.5], ["Y", "4h", 0, 0.1672, 0.5], ["Te", "4i", 0.2268, 0, 0.7138], ["Te", "8j", 0.244, 0.3279, 0.7151]], "relaxed_in": "r²SCAN+rVV10", "starting_structure": "a calculated one from the Alexandria database"}, "ground_state": {"method": "r²SCAN+rVV10", "program": "dft", "energy_above_hull_meV_per_atom": 4, "magnetic_order": "none"}, "notes_on_the_results": {"notes": ["Without the coupling, the valence edge at Γ has three levels within 328 meV. With it, the second pair of levels there lies 206 meV lower than the first, and the third 987 meV lower. The closest fit to one threefold level has a split-off energy of 838 meV. That doesn't count as a value, since levels so far apart may be unrelated, and fit by chance.", "Without the coupling, the conduction edge isn't a threefold level that lies clear of the other bands, so it gets no split-off energy."]}, "run_times": {"this_property": ["r²SCAN single point, 2 runs (12 atoms): 8 s (3×3×3 k-mesh) and 19 s (100 k-points) on 4 vCPUs (AMD EPYC).", "r²SCAN single point with band energies, 2 runs (12 atoms, 3×3×3 k-mesh): 8 s (bands at 81 k-points) and 9 s (bands at 52 k-points) on 16 vCPUs (AMD EPYC).", "r²SCAN single point with band energies (12 atoms, 3×3×3 k-mesh, bands at 16 k-points): 14 s on 4 vCPUs (AMD EPYC).", "r²SCAN+SOC single point with band energies (12 atoms, 3×3×3 k-mesh, with a search for the band edges over many further k-points): 14 s on 16 vCPUs (AMD EPYC).", "Together these used 11 vCPU-minutes."]}}